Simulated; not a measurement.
{"formula": "Cs4Ce3ThTe8", "space_group": "R-3m", "property": "band gap", "method": {"name": "HSE06, without phonons or spin–orbit coupling", "program": "dft", "known_error": "In our tests HSE06 left no gap in two magnets that are measured to have one of about 1 eV or more."}, "notes": ["The calculation keeps the crystal's symmetry, so it could miss a gap that needs orbitals or charges to order, or atoms to pair.", "The remaining notes are on the crystal's structure and ground state.", "r²SCAN leaves the 4f electron of trivalent Ce at the Fermi level, which can make an insulator a metal. A partly filled 4f shell has several states in r²SCAN, and a calculation can end in one that is up to 0.1 eV per atom above the lowest.", "r²SCAN+rVV10 can give a metal moments that are too large, or that the real one lacks, and can choose the wrong order."], "caution": "The crystal's structure or ground state is in some doubt; see the notes after the results.", "values": {"band_gap_eV": 0.0}, "structure": {"cell": {"a": 9.324, "c": 26.628}, "sites": [["Cs", "3a", 0, 0, 0], ["Cs", "9e", 0.5, 0, 0], ["Ce", "9d", 0.5, 0, 0.5], ["Th", "3b", 0, 0, 0.5], ["Te", "6c", 0, 0, 0.233], ["Te", "18h", 0.1631, 0.8369, 0.566]], "relaxed_in": "r²SCAN+rVV10", "starting_structure": "a calculated one from the Alexandria database"}, "ground_state": {"method": "r²SCAN+rVV10", "program": "dft", "energy_above_hull_meV_per_atom": 6, "band_gap_eV": 0.0, "magnetic_order": "ferrimagnetic", "kind_of_order_is_decided_in_this_method": false}, "notes_on_the_results": {"notes": ["Neither spin has a gap at the Fermi level in HSE06.", "The remaining notes are on the crystal's structure and ground state.", "The magnetic order is undecided, since the states that were compared may fill their orbitals differently.", "The ground state's Fermi level lies about 0.2 eV above a gap of about 0.6 eV, with 1 electron between them for every 16 atoms."]}, "run_times": {"this_property": ["HSE06 single point with band energies, with its SCF unconverged, 2 runs (16 atoms, 3×3×3 k-mesh, bands at 11 k-points, spin-polarised): 90 s to 3.8 min each on 32 vCPUs.", "PBEsol+U single point, with its SCF unconverged (16 atoms, 6 k-points, spin-polarised): 22 min on 4 vCPUs (Intel Xeon).", "PBEsol+U single point, 2 runs (16 atoms, 6 k-points, spin-polarised): 52 s to 24 min each on 4 vCPUs (Intel Xeon).", "PBEsol+U search for the lowest filling of the orbitals (16 atoms, 6 k-points, spin-polarised, light settings): 2.5 min on 4 vCPUs (Intel Xeon).", "HSE06 single point with band energies (16 atoms, 3×3×3 k-mesh, bands at 11 k-points, spin-polarised): 18 min on 32 vCPUs (Intel Xeon).", "Together these used 16 vCPU-hours."]}}